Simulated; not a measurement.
{"material": "amorphous Al₀.₈Zn₀.₂O₁.₄ on monolayer WS₂", "family": "amorphous insulators on monolayer channels", "design": {"channel": "WS2", "host": "Al", "guest": "Zn", "share": 0.2, "nitrogen": 0}, "what": "one periodic stack of amorphous Al₀.₈Zn₀.₂O₁.₄ and monolayer WS₂, with two interfaces", "formula": "Al48W12Zn12H8O88S24", "method": "A stack is periodic, with one perfect trigonal prismatic sheet of 12 formula units between the two faces of a film of the insulator. The film was melted and quenched alone by the learned potential PET-MAD, with every mass set to 25 u, and four hydrogens on each face, which extra anions balance (two H₂O in an oxide). Restraints kept it within 21 Å, the anions apart, and each hydrogen on an anion near its face. That potential, with D3's dispersion, laid the sheet on the film and set the stack's height. Then r²SCAN+rVV10 relaxed its atoms for up to about eight steps at Γ, and r²SCAN at one other k-point lined up the sheet and the film's middle by the potentials at their atoms. The insulator's edges are medians over 6 cells of the glass alone, which PET-MAD quenched and r²SCAN relaxed. They are from PBE0 with 1/ε∞ of exact exchange, in one snapshot of PET-MAD's zero-point and 300 K vibrations. The sheet is cut from the 2H crystal, as r²SCAN+rVV10 relaxes that. Its edges are the free sheet's in HSE06, each moved as spin–orbit coupling moves r²SCAN's. The code is our DFT code, but for the crystal, the spin–orbit shifts and the glass's ε∞, which are VASP's.", "check_against_measurements": {"summary": "This method failed its check, against 20 barriers for holes by photoemission on MoS₂ and WS₂ of one or more layers. A change of insulator was 1.31 eV off (root mean square), where 0.5 was allowed and predicting no change gives 1.28. The values were 1.0 eV off, and the worst, one each of TiO₂ and ZnO, 2.5 eV. Three changes of channel on silica were 0.95 eV off, against 0.57. Six conduction edges by internal photoemission were from 0.4 eV too low to 1.4 eV too high. These figures are from before hydrogen was tethered to the anions in the melt. The channel's gap, which the barrier for electrons subtracts, is unchecked, as are the density, the permittivity and the bonds.", "properties": {}}, "caveats": ["The barriers rest on the dipoles of the film's faces, which the potential and the assumed amount of hydrogen set, and the standard errors leave that out. The potential feels no long-range field, and nothing keeps a film unpolarised. So a stack's barriers are for the film's middle, between faces whose own can differ by 2 eV. An insulator that is grown on a sheet may meet it quite differently, and its screening of the sheet's gap isn't included.", "A stack has a gap if r²SCAN gives it over 0.3 eV at its one k-point. The others are averaged in, and the mean is unsound if they are the majority.", "By our own rule, a cell is partly crystallised if its cations' strongest Bragg peak is over half a perfect crystal's. Glassy ones have 0.15 to 0.4 of it, and some lie between.", "The hybrid's gaps of these glasses can miss those of real films by about 2 eV either way. Silica's is 9.9 eV against a measured 8.9 (Afanas'ev and Stesmans, 2000).", "The quick quench leaves defects in some films, such as molecules of water, or silicon with under four anions."], "against_photoemission": "This very pair wasn't compared. In the check's Al₂O₃ on monolayer WS₂, the barrier for holes is 0.32 eV above one group's measured value. This design may miss by another amount.", "this_stack": {"electron_barrier_ev": 1.846, "hole_barrier_ev": 2.514, "r2scan_gap_at_one_k_point_ev": 2.208}, "mean_of_all_stacks": {"electron_barrier_ev": 1.305, "hole_barrier_ev": 3.057, "percent_with_a_gap": 100.0}, "partly_crystallised": false, "strongest_bragg_peak_of_the_cations": 0.278, "closest_pair_across_without_hydrogen": {"atoms": "S–O", "angstrom": 2.79}, "hydrogens_on_no_anion": 0, "quench_ps": 14.7, "structure_from_learned_potential": {"lattice_angstrom": [[10.97, 0.0, 0.0], [-5.485, 9.5, 0.0], [0.0, 0.0, 25.203]], "sites_fractional": [["W", 0.1984, 0.6974, 0.0603], ["S", 0.8632, 0.3637, 0.9993], ["S", 0.8656, 0.3659, 0.1234], ["W", 0.3655, 0.0316, 0.062], ["S", 0.0311, 0.6982, 0.999], ["S", 0.0329, 0.7001, 0.1212], ["W", 0.1987, 0.1987, 0.0616], ["S", 0.8636, 0.8644, 0.9991], ["S", 0.8656, 0.8652, 0.1234], ["W", 0.3649, 0.5314, 0.0617], ["S", 0.0319, 0.1975, 0.9991], ["S", 0.0315, 0.1989, 0.1233], ["W", 0.5323, 0.8648, 0.0619], ["S", 0.1991, 0.5312, 0.9988], ["S", 0.1971, 0.5319, 0.1231], ["W", 0.531, 0.3651, 0.0622], ["S", 0.2007, 0.0319, 0.0001], ["S", 0.1971, 0.0311, 0.1232], ["W", 0.6974, 0.6978, 0.0619], ["S", 0.3651, 0.3648, 0.9997], ["S", 0.3638, 0.3646, 0.1241], ["W", 0.8649, 0.0314, 0.0614], ["S", 0.5313, 0.6985, 0.9995], ["S", 0.5311, 0.6987, 0.1242], ["W", 0.6985, 0.1979, 0.062], ["S", 0.3672, 0.8666, 0.0001], ["S", 0.3621, 0.862, 0.1226], ["W", 0.864, 0.5309, 0.0613], ["S", 0.5317, 0.1983, 0.0001], ["S", 0.5317, 0.1981, 0.1241], ["W", 0.0311, 0.8657, 0.0607], ["S", 0.6972, 0.5314, 0.9998], ["S", 0.6991, 0.5319, 0.124], ["W", 0.0315, 0.3651, 0.061], ["S", 0.6977, 0.0317, 0.9997], ["S", 0.6996, 0.0318, 0.1235], ["O", 0.6119, 0.01, 0.5197], ["Al", 0.4038, 0.1727, 0.3061], ["Al", 0.5693, 0.9996, 0.8242], ["O", 0.5822, 0.6404, 0.3705], ["Al", 0.94, 0.435, 0.495], ["Al", 0.4195, 0.4998, 0.8412], ["O", 0.1159, 0.2656, 0.4155], ["O", 0.2854, 0.7927, 0.8902], ["O", 0.916, 0.1694, 0.5762], ["Al", 0.3568, 0.3014, 0.7514], ["Al", 0.9376, 0.1006, 0.4105], ["Al", 0.5676, 0.8203, 0.6404], ["Zn", 0.9932, 0.6566, 0.8299], ["O", 0.4046, 0.3371, 0.8634], ["Al", 0.1434, 0.6093, 0.7343], ["Al", 0.9532, 0.7237, 0.2793], ["O", 0.5993, 0.6295, 0.8499], ["O", 0.5783, 0.2056, 0.2903], ["Al", 0.5975, 0.2057, 0.7504], ["O", 0.4347, 0.5889, 0.266], ["Al", 0.6219, 0.7777, 0.4116], ["O", 0.3554, 0.9789, 0.3273], ["Al", 0.4618, 0.5175, 0.3283], ["Al", 0.1917, 0.7243, 0.4664], ["O", 0.2967, 0.1459, 0.2461], ["O", 0.6217, 0.1796, 0.8194], ["Al", 0.2215, 0.821, 0.2992], ["Al", 0.5891, 0.0785, 0.6534], ["O", 0.9132, 0.419, 0.4278], ["Zn", 0.7838, 0.2536, 0.3867], ["O", 0.9397, 0.239, 0.7687], ["O", 0.7975, 0.9003, 0.3934], ["O", 0.4193, 0.4818, 0.7702], ["O", 0.5755, 0.2046, 0.6151], ["O", 0.4963, 0.053, 0.7149], ["O", 0.6757, 0.9685, 0.7836], ["O", 0.722, 0.5106, 0.6733], ["Zn", 0.6742, 0.8286, 0.8428], ["O", 0.705, 0.0105, 0.6429], ["O", 0.0869, 0.4055, 0.2719], ["O", 0.9761, 0.9773, 0.6253], ["Al", 0.3187, 0.364, 0.6317], ["Al", 0.5096, 0.8375, 0.4915], ["Zn", 0.6716, 0.418, 0.3158], ["O", 0.0035, 0.0938, 0.266], ["O", 0.5144, 0.8553, 0.4207], ["O", 0.2327, 0.7737, 0.7024], ["O", 0.8764, 0.9509, 0.8248], ["Zn", 0.7406, 0.3862, 0.6223], ["O", 0.9327, 0.7659, 0.7165], ["Zn", 0.4445, 0.9722, 0.3922], ["O", 0.5209, 0.978, 0.2194], ["Al", 0.4086, 0.8698, 0.7255], ["Al", 0.2566, 0.8267, 0.6326], ["Al", 0.8503, 0.5879, 0.724], ["Al", 0.3966, 0.572, 0.716], ["O", 0.2861, 0.7142, 0.275], ["Zn", 0.8137, 0.9428, 0.311], ["O", 0.9449, 0.8663, 0.3174], ["O", 0.2642, 0.2668, 0.6915], ["O", 0.058, 0.7726, 0.6105], ["Al", 0.1993, 0.1707, 0.399], ["O", 0.021, 0.5388, 0.8878], ["Al", 0.2573, 0.542, 0.2869], ["Al", 0.1015, 0.9459, 0.5927], ["O", 0.8983, 0.0172, 0.7105], ["Zn", 0.4921, 0.7914, 0.2626], ["O", 0.3782, 0.503, 0.5184], ["O", 0.1462, 0.0048, 0.5294], ["Al", 0.5544, 0.6275, 0.5362], ["Al", 0.8825, 0.8633, 0.681], ["O", 0.0571, 0.6906, 0.3261], ["Al", 0.41, 0.15, 0.5864], ["O", 0.7051, 0.7669, 0.6566], ["Zn", 0.3218, 0.3157, 0.5074], ["Al", 0.9815, 0.8961, 0.8563], ["O", 0.2047, 0.2013, 0.7906], ["Zn", 0.9157, 0.428, 0.2649], ["O", 0.2712, 0.9034, 0.4482], ["Al", 0.0285, 0.3542, 0.5944], ["O", 0.9802, 0.2724, 0.6643], ["O", 0.1123, 0.8749, 0.8267], ["O", 0.4795, 0.3646, 0.3231], ["Al", 0.9704, 0.575, 0.3834], ["O", 0.2993, 0.5356, 0.867], ["O", 0.9303, 0.4538, 0.6014], ["Al", 0.204, 0.6195, 0.8664], ["O", 0.9527, 0.5968, 0.2281], ["Al", 0.9274, 0.8415, 0.3892], ["Al", 0.8951, 0.0882, 0.6412], ["O", 0.4001, 0.9017, 0.7957], ["Al", 0.1185, 0.0298, 0.2809], ["O", 0.7294, 0.2579, 0.7028], ["Al", 0.5998, 0.1572, 0.4892], ["O", 0.4482, 0.8999, 0.6381], ["Zn", 0.118, 0.2831, 0.7323], ["O", 0.2322, 0.1294, 0.3364], ["O", 0.9118, 0.6865, 0.4094], ["Al", 0.2744, 0.0402, 0.4835], ["O", 0.3171, 0.2003, 0.4505], ["O", 0.9626, 0.5085, 0.7187], ["O", 0.1511, 0.6205, 0.4096], ["O", 0.0967, 0.0631, 0.8924], ["O", 0.5014, 0.2853, 0.7704], ["O", 0.2134, 0.4998, 0.721], ["O", 0.0297, 0.6287, 0.5079], ["O", 0.2912, 0.4848, 0.3477], ["Al", 0.2492, 0.1701, 0.8531], ["O", 0.358, 0.2761, 0.5834], ["O", 0.1506, 0.6401, 0.8015], ["O", 0.4985, 0.7165, 0.5818], ["O", 0.1228, 0.8749, 0.2556], ["O", 0.3594, 0.0916, 0.858], ["O", 0.5962, 0.1566, 0.4203], ["O", 0.6663, 0.4071, 0.8779], ["O", 0.0448, 0.0112, 0.4145], ["O", 0.0844, 0.4326, 0.5279], ["O", 0.3275, 0.7193, 0.5041], ["O", 0.2135, 0.4261, 0.6062], ["O", 0.8751, 0.725, 0.88], ["Al", 0.9062, 0.3254, 0.7156], ["O", 0.2775, 0.0014, 0.62], ["Al", 0.279, 0.5749, 0.5539], ["O", 0.4627, 0.5148, 0.6624], ["O", 0.6133, 0.7504, 0.4839], ["O", 0.6449, 0.5617, 0.5714], ["Al", 0.6394, 0.5894, 0.6384], ["Zn", 0.1645, 0.4543, 0.4054], ["Al", 0.7312, 0.5844, 0.85], ["Al", 0.0427, 0.6274, 0.5776], ["Al", 0.8564, 0.0515, 0.7732], ["O", 0.6502, 0.9493, 0.2942], ["Al", 0.8003, 0.1292, 0.5233], ["Al", 0.6447, 0.0989, 0.2663], ["O", 0.4789, 0.7552, 0.7092], ["O", 0.8935, 0.1675, 0.3506], ["O", 0.76, 0.6127, 0.2758], ["Al", 0.9668, 0.2242, 0.2846], ["O", 0.8437, 0.432, 0.3364], ["O", 0.7713, 0.282, 0.5171], ["O", 0.8525, 0.1217, 0.462], ["O", 0.8039, 0.5569, 0.792], ["Al", 0.2789, 0.9038, 0.8429], ["O", 0.2135, 0.6672, 0.5974], ["O", 0.5743, 0.9125, 0.8824], ["O", 0.4407, 0.1234, 0.5198], ["Al", 0.5168, 0.2595, 0.8437], ["O", 0.822, 0.2213, 0.2507], ["H", 0.7276, 0.5893, 0.2397], ["H", 0.4461, 0.9884, 0.2047], ["H", 0.0412, 0.6339, 0.2097], ["H", 0.3135, 0.1224, 0.2112], ["H", 0.7461, 0.3925, 0.8818], ["H", 0.0608, 0.1019, 0.9187], ["H", 0.0071, 0.5619, 0.9234], ["H", 0.4775, 0.8527, 0.896]]}, "structure_after_r2scan": {"lattice_angstrom": [[10.97, 0.0, 0.0], [-5.485, 9.5, 0.0], [0.0, 0.0, 25.203]], "sites_fractional": [["W", 0.2182, 0.7198, 0.0589], ["S", 0.8828, 0.3845, 0.999], ["S", 0.8858, 0.3876, 0.1232], ["W", 0.3857, 0.0532, 0.061], ["S", 0.0508, 0.7202, 0.9973], ["S", 0.0534, 0.7218, 0.121], ["W", 0.219, 0.2209, 0.0608], ["S", 0.8835, 0.8869, 0.9983], ["S", 0.8858, 0.8867, 0.123], ["W", 0.3849, 0.5533, 0.0607], ["S", 0.0516, 0.2197, 0.9984], ["S", 0.0521, 0.2208, 0.1232], ["W", 0.5522, 0.887, 0.061], ["S", 0.2184, 0.5522, 0.9978], ["S", 0.2178, 0.5543, 0.1225], ["W", 0.5514, 0.3867, 0.0612], ["S", 0.2212, 0.0546, 0.9988], ["S", 0.2173, 0.0526, 0.1224], ["W", 0.718, 0.72, 0.0609], ["S", 0.3858, 0.3872, 0.9985], ["S", 0.3846, 0.3871, 0.1235], ["W", 0.8851, 0.0537, 0.061], ["S", 0.5516, 0.7201, 0.9984], ["S", 0.5513, 0.72, 0.1234], ["W", 0.7181, 0.2192, 0.0617], ["S", 0.3875, 0.8887, 0.9983], ["S", 0.3816, 0.883, 0.1216], ["W", 0.8846, 0.5534, 0.0605], ["S", 0.5522, 0.2201, 0.999], ["S", 0.5512, 0.2196, 0.1238], ["W", 0.0515, 0.8872, 0.0598], ["S", 0.7171, 0.5531, 0.9987], ["S", 0.7189, 0.5537, 0.1233], ["W", 0.0515, 0.3866, 0.0605], ["S", 0.7187, 0.0541, 0.9989], ["S", 0.7188, 0.0524, 0.1237], ["O", 0.6066, 0.0061, 0.5192], ["Al", 0.4001, 0.1705, 0.3068], ["Al", 0.5643, 0.9921, 0.8235], ["O", 0.577, 0.6366, 0.3717], ["Al", 0.9363, 0.4298, 0.4946], ["Al", 0.4118, 0.4902, 0.8417], ["O", 0.1126, 0.2629, 0.4164], ["O", 0.2794, 0.784, 0.8909], ["O", 0.9099, 0.1641, 0.5766], ["Al", 0.3501, 0.2927, 0.7514], ["Al", 0.9349, 0.098, 0.411], ["Al", 0.5617, 0.8131, 0.6413], ["Zn", 0.9883, 0.6499, 0.8289], ["O", 0.3975, 0.3274, 0.8634], ["Al", 0.1378, 0.6024, 0.7342], ["Al", 0.9488, 0.7214, 0.2795], ["O", 0.5918, 0.6204, 0.8497], ["O", 0.5745, 0.2019, 0.2913], ["Al", 0.5932, 0.2007, 0.7503], ["O", 0.4336, 0.5881, 0.2665], ["Al", 0.6192, 0.7757, 0.4119], ["O", 0.3502, 0.9757, 0.3276], ["Al", 0.4587, 0.5147, 0.3288], ["Al", 0.1867, 0.7192, 0.4663], ["O", 0.2943, 0.1423, 0.2465], ["O", 0.6165, 0.1722, 0.8193], ["Al", 0.2168, 0.8174, 0.2998], ["Al", 0.5839, 0.0717, 0.6541], ["O", 0.9068, 0.4155, 0.4278], ["Zn", 0.781, 0.2499, 0.3864], ["O", 0.9344, 0.2321, 0.7689], ["O", 0.7945, 0.8982, 0.3937], ["O", 0.4103, 0.4721, 0.7707], ["O", 0.5696, 0.1969, 0.6155], ["O", 0.4911, 0.0468, 0.7158], ["O", 0.67, 0.9605, 0.7828], ["O", 0.7158, 0.5029, 0.6735], ["Zn", 0.6676, 0.8192, 0.8412], ["O", 0.6992, 0.0033, 0.6431], ["O", 0.0846, 0.4052, 0.2713], ["O", 0.9703, 0.9707, 0.6252], ["Al", 0.3143, 0.3584, 0.6317], ["Al", 0.5037, 0.8344, 0.4906], ["Zn", 0.6679, 0.4126, 0.3168], ["O", 0.0008, 0.092, 0.2654], ["O", 0.5107, 0.8527, 0.4202], ["O", 0.226, 0.7674, 0.7026], ["O", 0.8703, 0.9433, 0.8249], ["Zn", 0.7359, 0.3774, 0.6233], ["O", 0.9269, 0.7589, 0.7169], ["Zn", 0.4418, 0.9702, 0.3916], ["O", 0.52, 0.9787, 0.2188], ["Al", 0.403, 0.863, 0.7252], ["Al", 0.2505, 0.8204, 0.6329], ["Al", 0.8442, 0.5807, 0.724], ["Al", 0.3903, 0.5642, 0.7167], ["O", 0.2845, 0.7132, 0.2756], ["Zn", 0.8141, 0.9454, 0.3114], ["O", 0.9435, 0.8658, 0.3176], ["O", 0.2588, 0.2598, 0.6912], ["O", 0.0524, 0.7669, 0.6104], ["Al", 0.1962, 0.1689, 0.3993], ["O", 0.014, 0.5326, 0.8875], ["Al", 0.2555, 0.5403, 0.2869], ["Al", 0.0961, 0.9401, 0.5926], ["O", 0.8939, 0.0111, 0.7106], ["Zn", 0.4904, 0.7906, 0.2653], ["O", 0.3749, 0.4992, 0.5181], ["O", 0.1435, 0.0024, 0.5298], ["Al", 0.5505, 0.6243, 0.5364], ["Al", 0.8779, 0.857, 0.6811], ["O", 0.0522, 0.6868, 0.3259], ["Al", 0.4049, 0.1439, 0.5862], ["O", 0.6997, 0.7603, 0.6573], ["Zn", 0.3205, 0.312, 0.5077], ["Al", 0.9752, 0.8883, 0.8563], ["O", 0.1983, 0.1902, 0.7903], ["Zn", 0.9133, 0.4279, 0.2643], ["O", 0.2663, 0.8984, 0.4484], ["Al", 0.0246, 0.3491, 0.5944], ["O", 0.976, 0.2659, 0.6646], ["O", 0.1071, 0.8677, 0.8275], ["O", 0.4763, 0.3619, 0.3238], ["Al", 0.9653, 0.5714, 0.3833], ["O", 0.2912, 0.5257, 0.8675], ["O", 0.9264, 0.4483, 0.6027], ["Al", 0.1978, 0.6115, 0.8664], ["O", 0.9479, 0.5963, 0.227], ["Al", 0.9239, 0.8391, 0.3892], ["Al", 0.8892, 0.0816, 0.6412], ["O", 0.3944, 0.8925, 0.796], ["Al", 0.1154, 0.0276, 0.2813], ["O", 0.7245, 0.2501, 0.7023], ["Al", 0.5957, 0.1544, 0.489], ["O", 0.4421, 0.8924, 0.6398], ["Zn", 0.1104, 0.2727, 0.7311], ["O", 0.2285, 0.1277, 0.3366], ["O", 0.9075, 0.6835, 0.4093], ["Al", 0.2696, 0.0361, 0.4831], ["O", 0.3144, 0.197, 0.4505], ["O", 0.9562, 0.5012, 0.7198], ["O", 0.1461, 0.6161, 0.4093], ["O", 0.0905, 0.0554, 0.8924], ["O", 0.4959, 0.2785, 0.7708], ["O", 0.2072, 0.493, 0.7207], ["O", 0.0249, 0.6231, 0.5079], ["O", 0.287, 0.4803, 0.3475], ["Al", 0.2434, 0.1594, 0.8527], ["O", 0.3553, 0.272, 0.5834], ["O", 0.1468, 0.634, 0.8014], ["O", 0.4895, 0.7074, 0.583], ["O", 0.1195, 0.8722, 0.2555], ["O", 0.3547, 0.0827, 0.8584], ["O", 0.5928, 0.154, 0.4201], ["O", 0.6612, 0.3994, 0.8776], ["O", 0.0423, 0.0087, 0.4148], ["O", 0.0791, 0.4274, 0.5282], ["O", 0.3229, 0.7149, 0.504], ["O", 0.2096, 0.4209, 0.6062], ["O", 0.8682, 0.7184, 0.8807], ["Al", 0.9014, 0.3189, 0.7159], ["O", 0.2726, 0.9949, 0.6198], ["Al", 0.2783, 0.5722, 0.5548], ["O", 0.4576, 0.5077, 0.6632], ["O", 0.6089, 0.7489, 0.4844], ["O", 0.641, 0.5586, 0.5716], ["Al", 0.6339, 0.5828, 0.6388], ["Zn", 0.1602, 0.4503, 0.4053], ["Al", 0.7252, 0.5775, 0.8505], ["Al", 0.0373, 0.6212, 0.5777], ["Al", 0.8513, 0.0446, 0.7734], ["O", 0.6487, 0.9492, 0.2953], ["Al", 0.7952, 0.1247, 0.5233], ["Al", 0.6433, 0.0979, 0.2667], ["O", 0.4733, 0.7476, 0.7102], ["O", 0.8926, 0.1651, 0.3504], ["O", 0.7563, 0.6096, 0.278], ["Al", 0.9654, 0.2238, 0.2841], ["O", 0.8411, 0.4281, 0.336], ["O", 0.7667, 0.2779, 0.5174], ["O", 0.85, 0.1197, 0.4624], ["O", 0.7994, 0.5517, 0.7925], ["Al", 0.2737, 0.8949, 0.8433], ["O", 0.2087, 0.6626, 0.5972], ["O", 0.5709, 0.9053, 0.8817], ["O", 0.4363, 0.1192, 0.5195], ["Al", 0.5114, 0.2513, 0.8439], ["O", 0.8198, 0.2205, 0.2507], ["H", 0.7187, 0.5883, 0.2424], ["H", 0.4352, 0.9823, 0.2133], ["H", 0.0385, 0.6362, 0.21], ["H", 0.3087, 0.1117, 0.2126], ["H", 0.7414, 0.3848, 0.8804], ["H", 0.049, 0.0999, 0.9131], ["H", 0.0012, 0.5601, 0.9224], ["H", 0.4751, 0.8457, 0.896]]}, "definitions": "The barrier for holes is the channel's valence edge less the insulator's, and that for electrons is the insulator's conduction edge less the channel's. By our own rule, the glass's valence edge passes over one filled level for every 20 anions, which in oxides usually puts it 0.2 to 0.7 eV under the highest, and with nitrogen can put it further. Its conduction edge passes over up to as many empty levels that are spread over fewer than ten atoms.", "run_times": ["r²SCAN and HSE06 on the channel in our DFT code, 2 runs (3 to 12 atoms): 22 to 28 s each on 16 vCPUs (AMD EPYC, Intel Xeon).", "melt, quench and vibrations of the glass with PET-MAD, 6 runs (132 atoms): 2,350 to 3,470 s each on 4 vCPUs (AMD EPYC).", "r²SCAN relaxation of the glass in our DFT code, 6 runs (132 atoms): 108 to 522 s each on 16 vCPUs (AMD EPYC, Intel Xeon).", "levels of the glass in our DFT code, once with HSE06 and twice with dielectric-dependent PBE0, 6 runs (132 atoms): 245 to 534 s each on 16 vCPUs (AMD EPYC, Intel Xeon).", "melt and quench of the film with PET-MAD, 16 runs (156 atoms): 2,107 to 2,993 s each on 4 vCPUs (AMD EPYC).", "relaxation of the sheet on the film with PET-MAD and D3, 16 runs (192 atoms): 374 to 849 s each on 4 vCPUs (AMD EPYC).", "r²SCAN+rVV10 relaxation of the stack in our DFT code, 16 runs (192 atoms): 47 to 209 s each on 16 vCPUs (AMD EPYC, Intel Xeon)."]}